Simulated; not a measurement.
{"formula": "Y2NS", "space_group": "R3m", "property": "optical response and colour of a metal", "method": {"name": "r²SCAN", "program": "dft", "known_error": "In our tests on 21 metals, its reflectance near 633 nm missed the measured one by 4 percentage points in the median, but by 19 to 28 in copper, TiN and AuAl₂, and in an earlier test by 38 in VN."}, "notes": ["The spectrum is that of independent particles, without local fields or spin–orbit coupling. The free electrons' damping isn't calculated, but taken as 0.1 eV. The transitions between bands are smeared by 0.1 eV, and their lifetimes, which would smooth peaks and dips, are left out.", "A reflectance is a flat surface's at normal incidence, and the colour is that of its mirror reflection in daylight. They and ε are means over polarisations. The film is free-standing and has that mean ε, and the sunlight is AM1.5G. The sphere is far smaller than the wavelength, and a value for a range is a mean over photon energy. The dip is the lowest clear local minimum from 390 to 750 nm, and its place is only rough.", "These are the figures of the magnetic order that is given, and can change much with that order. The plasma energy and colour can be far off if the moments are false.", "The lowest plasmon is taken as the first energy at which ε₁ rises through zero with an ε₂ under 2, or under 5 if that zero is sharp. The strongest peak of energy loss can lie far higher.", "The remaining notes are on the crystal's structure and ground state.", "r²SCAN can give a metal moments that are too large, or that the real one lacks, and can choose the wrong order."], "caution": "The crystal's structure or ground state is in some doubt; see the notes after the results.", "values": {"unscreened_plasma_energy_of_free_electrons_eV": 2.61, "least_unscreened_plasma_energy_over_polarisations_eV": 1.83, "polarisation_of_plasmon_and_onset": "across c", "lowest_plasmon_eV": 0.86, "interband_onset_eV": 1.15, "width_of_clear_window_above_plasmon_eV": 0.29, "reflectance_percent": {"450 nm": 18, "550 nm": 31, "633 nm": 30, "650 nm": 30}, "permittivity_at_633_nm": {"ε1": 6.7, "ε2": 6.9}, "dip_in_reflectance": {"wavelength_nm": 440, "reflectance_percent": 16}, "interband_ε2": {"0.5 eV": 0.0, "0.75 eV": 0.0, "1 eV": 0.02, "1.25 eV": 3.5, "1.5 eV": 8.1, "2 eV": 6.9, "3 eV": 3.0, "5 eV": 7.8}, "colour_CIELAB": {"L*": 62, "a*": -6, "b*": 15, "C*": 16}, "sunlight_absorbed_by_an_opaque_piece_percent": 69, "daylight_through_a_10_nm_film_percent": 49, "width_of_hyperbolic_range_eV": 0.22, "absorption_of_a_small_sphere_in_water_um2_per_um3": {"400 to 700 nm": 14, "700 to 1350 nm": 4.5}, "mean_interband_ε2_from_800_to_2500_nm": 2.3}, "structure": {"cell": {"a": 3.601, "c": 19.24}, "sites": [["Y", "3a", 0, 0, 0], ["Y", "3a", 0, 0, 0.1965], ["N", "3a", 0, 0, 0.5917], ["S", "3a", 0, 0, 0.765]], "relaxed_in": "r²SCAN", "starting_structure": "a calculated one from the Alexandria database"}, "ground_state": {"method": "r²SCAN", "program": "dft", "energy_above_hull_meV_per_atom": 67, "magnetic_order": "ferromagnetic", "kind_of_order_is_decided_in_this_method": false}, "notes_on_the_results": {"notes": ["The free electrons' plasma energy is 2.61 eV (2.9 across c and 1.8 along c). The plasmon is given for light polarised across c, where the crystal conducts best. With the transitions between bands, the lowest plasmon lies at 0.86 eV, where that polarisation's ε₁ rises through zero and ε₂, with the free electrons' part, is 1.3. By axis, the lowest plasmons are: 0.86 eV across c and 0.54 eV along c.", "Up to 8 eV, the mean ε₂ of the transitions between bands has local peaks of 8.2 at 1.5 eV, 8.0 at 2.2 eV, 7.8 at 5.1 eV and 7.8 at 6.9 eV. For light polarised across c, the ε₂ of the transitions between bands first reaches 1 at 1.15 eV. It stays under 1 from the plasmon up to 1.15 eV, which is a clear window of 0.29 eV.", "At 633 nm, depending on the polarisation, it reflects 28% across c and 36% along c, a contrast of 8 points.", "Between 0.5 and 5 eV, a small sphere of it in water absorbs with its most prominent peak at 0.77 eV, where its cross-section for each volume is 30 μm² per μm³ and ε is −3.3 + 1.8i for the polarisation that absorbs most. The sphere's plasmon needs ε₁ near −3.5 and a small ε₂.", "From 0.59 eV to 0.81 eV the crystal is hyperbolic: ε₁ is negative for one polarisation and positive for another, and in both larger in size than ε₂. The loss matters least at 0.66 eV, where ε is −8.7 + 2.9i across c and 3.8 + 1.1i along c. Its lower end is set by the positive ε₁, and just beyond it ε is 1.5 + 1.7i along c. Its upper end is set by the negative ε₁, and just beyond it ε is −1.4 + 1.5i across c.", "The remaining notes are on the crystal's structure and ground state.", "Another structure of this formula, one from Alexandria in space group R-3m, lies 58 meV per atom below the crystal.", "The magnetic order is undecided, since a rougher run with opposed spins, which are slight within the atomic spheres, ended near or below parallel spins and wasn't followed up."]}, "run_times": {"this_property": ["r²SCAN single point with independent-particle optics (4 atoms, 3,200 k-points, 49 bands, k·p interpolation between the k-points, spin-polarised): 36 s on 16 vCPUs (Intel Xeon)."]}}